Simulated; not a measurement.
{"formula": "NaYTe4O10", "space_group": "P4_2/nbc", "property": "relaxed structure and ground state", "method": {"name": "rVV10", "program": "VASP 6.6.1", "in_general": "The crystal is relaxed with density functional theory in VASP, a plane-wave PAW code, using rVV10, a nonlocal van der Waals functional, with spin. DFT starts from a learned potential's guess (PET-MAD or PET-OMat) where that lies near the starting structure, and from the starting structure too where the guess goes far. A few collinear magnetic orders are tried wherever a moment survives, and the relaxation keeps the starting symmetry unless such an order lowers it. All this is at 0 K, for perfectly ordered crystals, without zero-point energy, spin–orbit coupling or a Hubbard U. VASP gives the energies, forces and stresses, and our own optimiser moves the atoms and the cell, with the stress corrected for the finite cutoff."}, "structure": {"origin_choice": 2, "cell": {"a": 8.989, "c": 13.714}, "sites": [["Na", "4c", 0.25, 0.25, 0.25], ["Y", "4a", 0.25, 0.25, 0], ["Te", "16k", 0.0356, 0.5569, 0.1212], ["O", "8j", 0.5504, 0.5504, 0.25], ["O", "16k", 0.0274, 0.128, 0.9471], ["O", "16k", 0.0919, 0.1726, 0.372]], "relaxed_in": "rVV10", "starting_structure": "a measured one from the Crystallography Open Database", "before_relaxation": {"space_group": "P4_2/nbc", "origin_choice": 2, "cell": {"a": 8.934, "c": 13.485}, "sites": [["Na", "4c", 0.25, 0.25, 0.25], ["Y", "4a", 0.25, 0.25, 0], ["Te", "16k", 0.0348, 0.5557, 0.1218], ["O", "8j", 0.5466, 0.5466, 0.25], ["O", "16k", 0.03, 0.1254, 0.9464], ["O", "16k", 0.0924, 0.1694, 0.3716]]}}, "values": {"volume_Å3_per_atom": 17.31, "density_g_per_cm3": 4.69, "formation_energy_eV_per_atom": -1.694, "band_gap_eV": 3.0, "least_direct_gap_eV": 3.0, "magnetic_order": "none"}, "measured": ["Measured at 298 K: a = 8.934 Å and c = 13.485 Å (Kim et al., Inorganic Chemistry, 2014; COD 4341953). The relaxed volume is 3.0% larger. In the measured cell, the relaxed fractional coordinates put every atom within 0.05 Å of its measured place."], "notes_on_the_results": {"notes": ["Relaxed NaYTe₄O₁₀: space group P4_2/nbc, 64 atoms in the primitive cell, 17.31 Å³ per atom, 4.69 g/cm³", "Neighbours: Na has 6 O (4 at 2.30 and 2 at 2.54 Å). Y has 8 O (4 at 2.36 and 4 at 2.39 Å). Te has 3 O (1 at 1.90, 1 at 1.91 and 1 at 2.02 Å) [TeO₃ trigonal pyramid]. O1 has 2 Te at 2.02 Å (135° apart) and 1 Na at 2.54 Å. O2 has 1 Te at 1.91 Å and 1 Y at 2.39 Å. O3 has 1 Te at 1.90 Å, 1 Na at 2.30 Å and 1 Y at 2.36 Å. The shortest Na–Y distance is 3.43 Å.", "Formation energy: −1.694 eV per atom, from bcc Na (space group Im-3m), hcp Y (space group P6_3/mmc), trigonal Te (space group P3_121) and O₂ molecules.", "Magnetism: no moments survive from a start with parallel spins.", "Band gap (rVV10): 3.00 eV, direct, at Γ."]}, "run_times": {"this_calculation": ["The learned potential PET-MAD, first guess at the structure, which DFT may not use (64 atoms): 19 s on 4 vCPUs (AMD EPYC).", "VASP, rVV10 single point, 2 runs (64 atoms): 14 min (36 k-points) and 20 min (4 k-points, spin-polarised, light settings) on 32 vCPUs (AMD EPYC).", "The learned potential PET-OMat, finite-difference Hessian to precondition DFT's relaxation (64 atoms): 11 s on 4 vCPUs (AMD EPYC).", "VASP, rVV10 relaxation (64 atoms, 4 k-points, 4 steps): 20 min on 32 vCPUs (AMD EPYC).", "VASP, rVV10 single point with band energies (64 atoms, 8 k-points, bands at 66 k-points): 43 min on 32 vCPUs (AMD EPYC).", "Together these used 51 vCPU-hours."]}}